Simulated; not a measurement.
{"formula": "YMnInBr6", "space_group": "P-31c", "property": "band gap", "method": {"name": "HSE06, without phonons or spin–orbit coupling", "program": "dft", "known_error": "We have no test on such magnets, and in our tests on 44 magnetic insulators of 3d metals HSE06 missed the measured gap by 0.7 eV on average."}, "notes": ["HSE06's band edges were sought on its k-mesh, at points where the ground state's bands lie at or near their edges, and where its own levels pointed to a narrower gap. So a place that symmetry doesn't fix is usually taken from those bands, and is only rough.", "Excitations within a partly filled d shell can absorb light far below this gap.", "HSE06 with spin–orbit coupling isn't set up here for magnets.", "Spin–orbit coupling, which is left out, may change this gap.", "Coordinates of k are in the reciprocal axes of the conventional cell.", "The remaining notes are on the crystal's structure and ground state.", "r²SCAN+U+rVV10 can choose the wrong magnetic order, or give one to a crystal that really has none."], "caution": "The crystal's structure or ground state is in some doubt; see the notes after the results.", "values": {"band_gap_eV": 3.67, "gap_type": "indirect, but nearly direct", "valence_top_at": "Γ", "conduction_bottom_at": "near k = (0.67, −0.33, 0.03)", "least_direct_gap_eV": 3.7, "least_direct_gap_at": "Γ", "band_gap_with_spin_orbit_eV": null, "sizes_of_the_largest_moments_within_atomic_spheres_μB": {"Mn": 4.57}}, "structure": {"cell": {"a": 7.09, "c": 13.833}, "sites": [["Y", "2c", "1/3", "2/3", 0.25], ["Mn", "2d", "2/3", "1/3", 0.25], ["In", "2b", 0, 0, 0], ["Br", "12i", 0.0103, 0.3768, 0.635]], "relaxed_in": "r²SCAN+U+rVV10 (U = 1.7 eV on Mn)", "starting_structure": "a calculated one from the Alexandria database"}, "ground_state": {"method": "r²SCAN+U+rVV10", "program": "dft", "energy_above_hull_meV_per_atom": 34, "band_gap_eV": 3.1, "magnetic_order": "antiferromagnetic", "kind_of_order_is_decided_in_this_method": false}, "notes_on_the_results": {"notes": ["The remaining notes are on the crystal's structure and ground state.", "The magnetic order is undecided, since the lowest states are too close to rank with confidence. The spins lie 7.1 Å or more apart and hardly couple, so they would be paramagnetic at all but the lowest temperatures.", "The gap depends on the order: in r²SCAN+U+rVV10 and on the same k-points, another state, with a net moment of 5.0 μB per formula unit, has a gap that is 0.15 eV narrower."]}, "run_times": {"this_property": ["HSE06 single point with band energies (18 atoms, 12 k-points, bands at 4 k-points, spin-polarised): 3.0 min on 16 vCPUs (Intel Xeon)."]}}